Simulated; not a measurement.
{"formula": "Hf2FeSb", "space_group": "P2_1/m", "property": "electric field gradients and quadrupole couplings", "method": {"name": "r²SCAN", "program": "dft", "known_error": "In our tests on 74 crystals, none a known magnet or with a U, 83 quadrupole couplings lay typically 10% from the measured ones, but small ones can be far off, and in four salts with nearly degenerate d orbitals Fe's Mössbauer splittings were mostly 1.6 to 3 times too large."}, "notes": ["The gradients are for atoms at rest. Vzz is the tensor's principal value of largest size. A coupling is the size of eQVzz/h, for the isotope's tabulated quadrupole moment Q (Stone, IAEA, INDC(NDS)-0833, 2021). A site's number counts its element's sites in the structure's order.", "Spin–orbit coupling is left out, which can move the gradients at and beside Hf and Sb. In our tests it moved some heavy elements' by next to nothing, and Bi's in Bi₂Se₃ by over half.", "The gradients are those of the magnetic state, whose order, uneven filling of the orbitals or slight distortion can give a site a gradient or an asymmetry that the structure's symmetry forbids. Where it makes a site's atoms differ, the largest is given. An NQR line leaves out the hyperfine field of that order, which would split it.", "The remaining notes are on the crystal's structure and ground state.", "r²SCAN puts the magnetic metals Cr, Fe and Co too low in energy beside many of their compounds, so one that has been made can seem unstable, most of all where that element is among its competing phases.", "r²SCAN can give a metal moments that are too large, or that the real one lacks, and can choose the wrong order."], "caution": "Some of these results are doubtful; see the notes after them.", "values": {"sites": {"Hf1": {"Vzz_1e21_V_per_m2": 14.7, "asymmetry": 0.01, "isotope": "177Hf", "quadrupole_coupling_size_MHz": 1201, "highest_NQR_line_MHz": 257}, "Hf2": {"Vzz_1e21_V_per_m2": -7.37, "asymmetry": 0.78, "isotope": "177Hf", "quadrupole_coupling_size_MHz": 600, "highest_NQR_line_MHz": 120}, "Fe": {"Vzz_1e21_V_per_m2": -4.74, "asymmetry": 0.81}, "Sb": {"Vzz_1e21_V_per_m2": 3.35, "asymmetry": 0.88, "Vzz_axis": "at 79° to its shortest bond (to Fe)", "isotope": "121Sb", "quadrupole_coupling_size_MHz": 43.9, "highest_NQR_line_MHz": 11.8}}}, "structure": {"cell": {"a": 5.682, "b": 3.732, "c": 7.782, "beta": 107.33}, "sites": [["Hf", "2e", 0.1685, 0.25, 0.4053], ["Hf", "2e", 0.7615, 0.25, 0.9456], ["Fe", "2e", 0.1136, 0.25, 0.7879], ["Sb", "2e", 0.6108, 0.25, 0.2877]], "relaxed_in": "r²SCAN", "starting_structure": "a calculated one from the Alexandria database"}, "ground_state": {"method": "r²SCAN", "program": "dft", "energy_above_hull_meV_per_atom": 107, "magnetic_order": "antiferromagnetic"}, "notes_on_the_results": {"notes": ["By Löwdin's projections, Sb's p orbital along the axis of Vzz holds 1.26 electrons, and the two across it 1.28 each on average. These counts move charge from anions to cations, so they compare only between sites with like neighbours, and to about 0.03 electron. In our tests an imbalance of under 0.2 electron followed the gradient poorly.", "At Hf1, Hf2 and Fe, a coarser mesh of k-points may change the gradient by up to a quarter, or by 0.04 × 10²¹ V/m² where it is small.", "Where the asymmetry is near 1, Vzz's sign and axis say little."]}, "run_times": {"this_property": ["r²SCAN single point with electric field gradients, 2 runs (16 atoms, spin-polarised): 2.2 min (280 k-points) and 4.8 min (576 k-points) on 16 vCPUs (AMD EPYC).", "r²SCAN single point (16 atoms, 280 k-points, spin-polarised): 3.3 min on 16 vCPUs (AMD EPYC).", "Together these used 2.8 vCPU-hours."]}}